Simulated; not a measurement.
{"formula": "Rb4B9S9", "space_group": "P-1", "property": "Bader charges", "method": {"name": "r²SCAN, with Bader's analysis of the density", "program": "our DFT code", "known_error": "In our tests on over 100 crystals, our DFT code's and VASP's mean charges of an element differed by 0.01 e in the median, and by about 0.3 e at most, in perchlorates, where our DFT code's match a calculation with all the electrons."}, "notes": ["Sites are numbered by element in the order of the structure's list, and are given only where an element's atoms differ by 0.05 e or more.", "A Bader charge is not an oxidation state: in a salt it's usually smaller, and in an alloy it also counts how the atoms share the space.", "Our own script averages the atoms' charges, and gives any maximum of the density on a bond between two like atoms of a non-metal or metalloid to those atoms.", "The remaining notes are on the crystal's structure and ground state.", "The gap in r²SCAN is typically 20 to 30% too narrow, by our tests."], "values": {"mean_charges_e": {"Rb": 0.85, "B": 0.89, "S": -1.27}, "charges_of_unlike_sites_e": {"B1": 1.72, "B2": 1.72, "B3": 0.49, "B4": 0.47, "B5": 0.47, "B6": 1.72, "B7": 0.47, "B8": 0.47, "B9": 0.47, "S1": -1.34, "S2": -1.33, "S3": -1.21, "S4": -1.22, "S5": -1.25, "S6": -1.25, "S7": -1.33, "S8": -1.25, "S9": -1.23}, "mean_basin_volumes_Å3": {"Rb": 29.8, "B": 5.6, "S": 34.7}}, "structure": {"cell": {"a": 10.089, "b": 10.194, "c": 10.687, "alpha": 91.57, "beta": 104.69, "gamma": 109.38}, "sites": [["Rb", "2i", 0.1144, 0.376, 0.1305], ["Rb", "2i", 0.1446, 0.007, 0.3728], ["Rb", "2i", 0.253, 0.6226, 0.4716], ["Rb", "2i", 0.3188, 0.3808, 0.7529], ["B", "2i", 0.135, 0.8179, 0.6862], ["B", "2i", 0.1675, 0.763, 0.1444], ["B", "2i", 0.3315, 0.9667, 0.0179], ["B", "2i", 0.368, 0.8558, 0.9122], ["B", "2i", 0.373, 0.0245, 0.8721], ["B", "2i", 0.4253, 0.2609, 0.2532], ["B", "2i", 0.438, 0.8636, 0.0839], ["B", "2i", 0.4503, 0.1416, 0.0211], ["B", "2i", 0.4902, 0.041, 0.1489], ["S", "2i", 0.0171, 0.2604, 0.4508], ["S", "2i", 0.0231, 0.6593, 0.2033], ["S", "2i", 0.1514, 0.9105, 0.0534], ["S", "2i", 0.2152, 0.7121, 0.7982], ["S", "2i", 0.2209, 0.0121, 0.7246], ["S", "2i", 0.3394, 0.7246, 0.1707], ["S", "2i", 0.4038, 0.3754, 0.3661], ["S", "2i", 0.4057, 0.2915, 0.0794], ["S", "2i", 0.4738, 0.1076, 0.3053]], "relaxed_in": "r²SCAN", "starting_structure": "a measured one from the Crystallography Open Database"}, "ground_state": {"method": "r²SCAN", "program": "our DFT code", "energy_above_hull_meV_per_atom": 0, "magnetic_order": "none"}, "notes_on_the_results": {"notes": ["The basins leave out 3% of the cell, where the density is under 0.001 electrons per bohr³."]}, "run_times": {"this_property": ["Our DFT code, r²SCAN single point with Bader charges (44 atoms, 48 k-points): 51 s on 16 vCPUs (AMD EPYC)."]}}